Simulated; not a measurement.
{"formula": "PbHg2ZnF8", "space_group": "P2/m", "property": "band gap", "method": {"name": "HSE06, without phonons or spin–orbit coupling, but for the values that name the coupling", "program": "dft", "known_error": "In our tests on 150 semiconductors to which it gave 1 to 4 eV, HSE06 missed the measured gap by 0.3 eV on average, and was up to about 1 eV too narrow in ionic ones."}, "notes": ["The change that spin–orbit coupling makes to the gap is from HSE06 made self-consistent with it.", "In our tests on five halides of Tl or Pb, HSE06's gap with the coupling was 0.4 to 1.0 eV narrower than the measured one.", "Coordinates of k are in the reciprocal axes of the conventional cell."], "structure": {"cell": {"a": 4.301, "b": 7.451, "c": 5.393, "beta": 92.08}, "sites": [["Pb", "1a", 0, 0, 0], ["Hg", "2l", 0.5, 0.2654, 0.5], ["Zn", "1b", 0, 0.5, 0], ["F", "2m", 0.4835, 0, 0.2568], ["F", "2n", 0.387, 0.5, 0.2272], ["F", "4o", 0.0909, 0.2844, 0.7645]], "relaxed_in": "r²SCAN", "starting_structure": "a calculated one from the Alexandria database"}, "values": {"band_gap_eV": 3.61, "gap_type": "indirect", "valence_top_at": "zone-boundary point k = (0.5, 0, −0.5)", "conduction_bottom_at": "Γ", "least_direct_gap_eV": 4.37, "least_direct_gap_at": "zone-boundary point k = (0, 0, 0.5)", "band_gap_with_spin_orbit_eV": 3.59, "least_direct_gap_with_spin_orbit_eV": 4.32}, "ground_state": {"method": "r²SCAN", "program": "dft", "energy_above_hull_meV_per_atom": 53, "band_gap_eV": 2.58, "band_gap_with_spin_orbit_eV": 2.57, "magnetic_order": "none"}, "run_times": {"this_property": ["HSE06 single point with band energies, 2 runs (12 atoms): 9 s (24 k-points, bands at 2 k-points) and 16 s (72 k-points, bands at 4 k-points) on 16 vCPUs (Intel Xeon).", "HSE06+SOC single point with band energies (12 atoms, 24 k-points, bands at 2 k-points): 72 s on 16 vCPUs (Intel Xeon).", "Together these used 26 vCPU-minutes."]}}